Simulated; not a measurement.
{"formula": "MgCrPt6", "space_group": "P4/mmm", "property": "magnetocrystalline anisotropy and orbital moments", "method": {"name": "r²SCAN with spin–orbit coupling, in the projected form, by second variation, summed by tetrahedra", "program": "dft", "known_error": "On 20 ferromagnetic metals in our tests, given their measured structures and orders, it had the measured easy direction for 16 and the anisotropy constant within a factor of two for 10, but another order can reverse its sign. r²SCAN has no unique form for spins that can tilt. On 60 random magnets with small cells, in the DFT code but with smearing, older PAW data and coarser k-meshes, the spin–orbit part in its multicollinear form, which we trust less, differed from the projected form's by a median of 21%, and had the other sign for 6. In the projected form, second variation came within 10% of self-consistent runs for 56 of the 58 of those that had both."}, "notes": ["With so heavy an element, second variation can be a third off a self-consistent result.", "The anisotropy is for 0 K, and includes the dipolar energy. We haven't tested the orbital moments against measurements.", "An element's sites are numbered as they come in the structure.", "The remaining notes are on the crystal's structure and ground state.", "r²SCAN can give a metal moments that are too large, or that the real one lacks, and can choose the wrong order."], "values": {"anisotropy_constant_MJ_per_m3": 2.55, "anisotropy_energy_meV_per_magnetic_atom": 1.9, "easy_axis": "c", "direction_is_clear_of_the_k_point_error": true, "orbital_moments_μB": {"spins along c": {"Cr": 0.094, "Pt2": -0.056, "Pt3": 0.033}, "spins along a": {"Cr": 0.097, "Pt2": -0.034, "Pt3": 0.03}}}, "structure": {"cell": {"a": 3.908, "c": 7.845}, "sites": [["Mg", "1a", 0, 0, 0], ["Cr", "1b", 0, 0, 0.5], ["Pt", "1c", 0.5, 0.5, 0], ["Pt", "1d", 0.5, 0.5, 0.5], ["Pt", "4i", 0, 0.5, 0.254]], "relaxed_in": "r²SCAN", "starting_structure": "a calculated one from the Open Quantum Materials Database"}, "ground_state": {"method": "r²SCAN", "program": "dft", "energy_above_hull_meV_per_atom": 0, "magnetic_order": "antiferromagnetic"}, "notes_on_the_results": {"notes": ["In the calculated order, spins are parallel out to 7.82 Å, and opposed in all of the Cr–Cr pairs at 7.84 Å and in none at 8.74 Å. The real crystal's pattern can be another.", "Spin–orbit coupling is added to the collinear state by second variation. In r²SCAN the spin moments within atomic spheres are Cr ±3.07 μB.", "The easy axis is c. Spins at right angles to it, along a, cost 1.90 meV per magnetic atom more, so K = 2.55 MJ/m³, to within about 0.23 from the k-points and how they are summed.", "In meV per magnetic atom, the energy along a less that along c is made of +1.61 from spin–orbit coupling in second variation with smearing, +0.35 from removing the smearing and −0.06 from the dipolar fields between the atoms (without a sample's shape). Half the change in each element's spin–orbit energy is Mg +0.00, Cr +0.04, Pt +1.66. That splits what two elements cause together equally between them, and would add up to the first part if second order were exact.", "Orbital moments are means over a site's atoms, projected on orthogonalised (Löwdin) atomic orbitals, in second variation, and positive where parallel to the atom's spin.", "The dipolar part is summed over the spin density of the run without spin–orbit coupling. It leaves out each atom's field on itself, taking an atom to be all the points that lie nearest to it.", "In its projected form, r²SCAN sees the spin density only along the direction that is being tested, so a tilt of the spins away from that direction has no exchange field.", "The finest k-mesh has 5,400 points. The directions' energies are summed on it by tetrahedra, which have no smearing but converge more slowly with the k-mesh. The density, the spin and orbital moments and the elements' shares have a Gaussian smearing of 0.1 eV. The PAW data and the cutoff, of 627 eV, are the defaults of the DFT code."]}, "run_times": {"this_property": ["r²SCAN single point (16 atoms, 200 k-points, spin-polarised): 38 s on 8 vCPUs (Intel Xeon).", "NumPy and SciPy, dipolar sum over the spin density: 7 s on 8 vCPUs (Intel Xeon).", "r²SCAN single point with force-theorem magnetic anisotropy, continued from the converged state, 2 runs (16 atoms, 200 k-points, spin-polarised): 4.6 min (1,600-point k-mesh for the non-self-consistent bands) and 17 min (5,400-point k-mesh for the non-self-consistent bands) on 8 vCPUs (Intel Xeon).", "Together these used 3.0 vCPU-hours."]}}